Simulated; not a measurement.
{"formula": "KAuBr4", "space_group": "P2_1/c", "property": "Bader charges", "method": {"name": "r²SCAN+rVV10, with Bader's analysis of the density", "program": "our DFT code", "known_error": "In our tests on over 100 crystals, our DFT code's and VASP's mean charges of an element differed by 0.01 e in the median, and by about 0.3 e at most, in perchlorates, where our DFT code's match a calculation with all the electrons."}, "notes": ["A Bader charge is not an oxidation state: in a salt it's usually smaller, and in an alloy it also counts how the atoms share the space.", "Our own script averages the atoms' charges, and gives any maximum of the density on a bond between two like atoms of a non-metal or metalloid to those atoms.", "The values leave out spin–orbit coupling."], "caution": "The crystal's structure or ground state is in some doubt; see the notes after the results.", "structure": {"cell": {"a": 8.97, "b": 6.611, "c": 12.769, "beta": 97.94}, "sites": [["K", "4e", 0.204, 0.0581, 0.6805], ["Au", "2a", 0, 0, 0], ["Au", "2b", 0.5, 0, 0], ["Br", "4e", 0.0973, 0.5561, 0.6871], ["Br", "4e", 0.1417, 0.7037, 0.9542], ["Br", "4e", 0.328, 0.2337, 0.4242], ["Br", "4e", 0.4925, 0.6591, 0.3261]], "relaxed_in": "r²SCAN+rVV10", "starting_structure": "a measured one from the Crystallography Open Database"}, "values": {"mean_charges_e": {"K": 0.86, "Au": 0.53, "Br": -0.35}, "mean_basin_volumes_Å3": {"K": 21.5, "Au": 22.5, "Br": 35.6}}, "ground_state": {"method": "r²SCAN+rVV10", "program": "our DFT code", "energy_above_hull_meV_per_atom": 0, "magnetic_order": "none"}, "notes_on_the_results": {"notes": ["The remaining notes are on the crystal's structure and ground state.", "In our tests on compounds of Rh, Ir, Pd, Pt or Au with oxygen or a halogen, so narrow a gap in r²SCAN+rVV10 was typically 45 to 65% narrower than HSE06's, which may itself be too wide."]}, "run_times": {"this_property": ["Our DFT code, r²SCAN+rVV10 single point with Bader charges (24 atoms, 60 k-points): 25 s on 16 vCPUs (AMD EPYC)."]}}